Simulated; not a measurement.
{"formula": "Cs3TlGe2O7", "space_group": "C2/c", "property": "relaxed structure and formation energy", "method": {"name": "r²SCAN", "program": "dft", "known_error": "On oxides and halides in our tests, it missed measured formation enthalpies by 0.07 eV per atom and volumes by 1% on average. Its competing phases and elements may have used any of our builds. Put on one zero, their energies agreed within 0.13 meV per atom in nine of ten, but about one magnetic run in fifty ended in another state."}, "notes": ["A learned potential took the relaxation's first steps, and DFT finished it. No distortion of lower symmetry was looked for, except any that an order of spins or orbitals brings, so the crystal may be unstable against one.", "The values with spin–orbit coupling rest on a further run, with no atom moved. All the others leave it out.", "The hull is built from a list of measured and predicted phases of these elements, in the same method. Most of those were relaxed by a learned potential and then loosely by DFT, which in a few left the potential's cell as it was.", "Without spin–orbit coupling, which lowers free atoms of Tl, Pb, Bi and Po, the cohesive energy is too high.", "A label such as Cs1 counts that element's sites, in the structure's order.", "The formation energy is relative to bcc Cs, hcp Tl, diamond Ge and O₂ molecules.", "Our list of phases has no other structure of this formula, so none was compared.", "The gap in r²SCAN is typically 20 to 30% too narrow, by our tests."], "structure": {"cell": {"a": 9.818, "b": 17.924, "c": 7.815, "beta": 126.63}, "sites": [["Cs", "4e", 0, 0.0031, 0.25], ["Cs", "8f", 0.2138, 0.1975, 0.7299], ["Tl", "4e", 0, 0.445, 0.25], ["Ge", "8f", 0.1748, 0.3953, 0.7504], ["O", "4e", 0, 0.6342, 0.25], ["O", "8f", 0.1258, 0.3638, 0.5044], ["O", "8f", 0.1396, 0.1417, 0.0368], ["O", "8f", 0.1861, 0.4946, 0.7485]], "relaxed_in": "r²SCAN", "before_relaxation": {"source": "a guess, made by putting other elements into another crystal's structure, and relaxing or resizing it with learned potentials", "space_group": "C2/c", "cell": {"a": 9.806, "b": 17.971, "c": 7.833, "beta": 126.83}, "sites": [["Cs", "4e", 0, 0.0026, 0.25], ["Cs", "8f", 0.2191, 0.1972, 0.7351], ["Tl", "4e", 0, 0.4458, 0.25], ["Ge", "8f", 0.1744, 0.3944, 0.7495], ["O", "4e", 0, 0.6357, 0.25], ["O", "8f", 0.1245, 0.3633, 0.5028], ["O", "8f", 0.1385, 0.1419, 0.0365], ["O", "8f", 0.185, 0.4935, 0.7458]]}}, "values": {"formation_energy_eV_per_atom": -1.695, "energy_above_hull_meV_per_atom": 0, "cohesive_energy_eV_per_atom": 4.14, "band_gap_eV": 2.31, "gap_is_direct": true, "least_direct_gap_eV": 2.31, "density_g_per_cm3": 5.18, "volume_Å3_per_atom": 21.23, "magnetic_order": "none", "formation_energy_with_spin_orbit_eV_per_atom": -1.69, "band_gap_with_spin_orbit_eV": 2.32, "least_direct_gap_with_spin_orbit_eV": 2.32, "dimensions_of_bonding": 3, "is_polar": false, "nearest_neighbours_Å": {"Ge–O": 1.71, "Tl–O": 2.13, "Cs–O": 2.96}, "neighbours": {"Cs1": "10 O (6 at 3.08 to 3.24 and 4 at 3.68 to 3.80 Å) and 4 Ge (2 at 3.68 and 2 at 3.78 Å)", "Cs2": "9 O at 2.96 to 3.74 Å, 1 Ge at 3.58 Å and 1 Tl at 3.73 Å", "Tl": "4 O (2 at 2.13 and 2 at 2.16 Å) [TlO₄ tetrahedron, angles 95 to 119°]", "Ge": "4 O at 1.71 to 1.79 Å [GeO₄ tetrahedron, angles 105 to 112°]", "O1": "2 Ge at 1.79 Å (146° apart) and 4 Cs (2 at 3.47 and 2 at 3.73 Å)", "O2": "1 Ge at 1.77 Å, 1 Tl at 2.16 Å (Ge–O–Tl 115°) and 4 Cs at 3.24 to 3.80 Å", "O3": "1 Ge at 1.71 Å and 5 Cs (4 at 2.96 to 3.25 and 1 at 3.68 Å)", "O4": "1 Ge at 1.78 Å, 1 Tl at 2.13 Å (Ge–O–Tl 117°) and 3 Cs (1 at 3.08, 1 at 3.24 and 1 at 3.74 Å)"}, "shortest_distances_of_other_pairs_Å": {"Tl–Ge": 3.32, "Ge–Ge": 3.43, "Cs–Cs": 3.91}, "lowest_mixture_of_other_formulas": [{"formula": "Cs4Ge3O8", "space_group": "P-1", "share_of_atoms": 0.577, "formation_energy_eV_per_atom": -1.919, "structure_is_by_analogy": true}, {"formula": "Cs2GeO3", "space_group": "P2_1/c", "share_of_atoms": 0.231, "formation_energy_eV_per_atom": -1.891, "structure_is_from": "the Materials Project"}, {"formula": "Tl2O3", "space_group": "Ia-3", "share_of_atoms": 0.192, "formation_energy_eV_per_atom": -0.783, "structure_is_from": "the Materials Project"}], "energy_above_that_mixture_meV_per_atom": -1}, "notes_on_the_results": {"notes": ["Through its 4 O, Tl shares corners with 4 Ge. Through its 4 O, Ge shares corners with 2 Tl and 1 Ge (Ge–O–Ge 146°). That count leaves out Cs.", "The relaxed crystal is itself among the listed phases, one built by analogy with a form of Cs₃AlGe₂O₇.", "No moments survive from a start with parallel spins.", "The band gap is direct, at Γ."]}, "run_times": {"relaxation_and_ground_state": ["The learned potential PET-MAD, first guess at the structure, which DFT may not use (26 atoms): 16 s on 4 vCPUs (AMD EPYC).", "r²SCAN single point, 2 runs (26 atoms): 13 s (3×3×3 k-mesh, spin-polarised) and 22 s (75 k-points) on 16 vCPUs (Intel Xeon).", "r²SCAN single point (26 atoms, 12 k-points): 16 s on 4 vCPUs (Intel Xeon).", "r²SCAN relaxation (26 atoms, 3×3×3 k-mesh, 5 steps): 9 s on 16 vCPUs (AMD EPYC).", "r²SCAN single point with band energies, 2 runs (26 atoms, 3×3×3 k-mesh): 10 s (bands at 5 k-points) and 31 s (bands at 66 k-points) on 16 vCPUs (Intel Xeon).", "r²SCAN+SOC single point with band energies (26 atoms, 12 k-points, bands at 10 k-points): 36 s on 16 vCPUs (Intel Xeon).", "Together these used 34 vCPU-minutes."]}}